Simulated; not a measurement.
{"formula": "NaBaFeAmO6", "space_group": "F-43m", "property": "relaxed structure and formation energy", "method": {"name": "r²SCAN+U (U = 2.5 eV on Fe)", "program": "dft", "known_error": "On oxides and halides with a U in our tests, it missed measured formation enthalpies by 0.03 eV per atom and volumes by 1% on average."}, "notes": ["DFT took every step of the relaxation. No distortion of lower symmetry was looked for, except any that an order of spins or orbitals brings, so the crystal may be unstable against one.", "The values with spin–orbit coupling rest on a further run, with no atom moved and the spins started along c. All the others leave it out. With Pa to Cm we haven't tested the coupling's effect on the formation energy against measurement, and it can differ much between functionals and between programs.", "The hull is built from a list of measured and predicted phases of these elements, in the same method. Most of those were relaxed by a learned potential and then loosely by DFT, which in a few left the potential's cell as it was.", "The energies of the metals with a U, and of O₂, F₂ and Cl₂, each have a shift that is fitted to measured formation enthalpies.", "The density takes Am's mass number as 243.", "Our list of phases has no other structure of this formula, so none was compared.", "Nearly all the compounds of Am from which the hull is built are copies of like elements' compounds, so a missing competing phase is likelier than usual.", "A partly filled 5f shell has several states in r²SCAN, and a calculation can end in one that is up to 0.1 eV per atom above the lowest, with another gap and another ranking of the magnetic orders. In our tests against measurement, r²SCAN bound trivalent americium too weakly, by about 0.8 eV for each Am atom, and tetravalent by 0.4. So it can make americium divalent where it really isn't.", "The moments on americium are the spins alone, without the orbital moment. In trivalent americium, the usual kind, the orbital moment cancels the spin, so americium may really have no moment.", "Americium has no stable isotope, so this crystal is radioactive.", "r²SCAN+U can choose the wrong magnetic order, or give one to a crystal that really has none."], "caution": "Some of these results are doubtful; see the notes after them.", "values": {"formation_energy_eV_per_atom": -2.298, "energy_above_hull_meV_per_atom": 64, "band_gap_eV": 0.42, "gap_is_direct": false, "least_direct_gap_eV": 0.54, "density_g_per_cm3": 6.82, "volume_Å3_per_atom": 13.51, "magnetic_order": "ferromagnetic", "kind_of_order_is_decided_in_this_method": true, "net_moment_μB_per_formula_unit": 8.0, "formation_energy_with_spin_orbit_eV_per_atom": -2.371, "band_gap_with_spin_orbit_eV": 0.36, "dimensions_of_bonding": 3, "is_polar": false, "nearest_neighbours_Å": {"Fe–O": 2.0, "Am–O": 2.08, "Ba–O": 2.88, "Na–O": 2.88}, "neighbours": {"Na": "12 O at 2.88 Å [NaO₁₂ cuboctahedron]", "Ba": "12 O at 2.88 Å [BaO₁₂ cuboctahedron]", "Fe": "6 O at 2.00 Å [FeO₆ octahedron]", "Am": "6 O at 2.08 Å [AmO₆ octahedron]", "O": "1 Fe at 2.00 Å, 1 Am at 2.08 Å, 2 Na at 2.88 Å and 2 Ba at 2.88 Å"}, "shortest_distances_of_other_pairs_Å": {"Na–Fe": 3.53, "Na–Am": 3.53, "Ba–Fe": 3.53, "Ba–Am": 3.53}, "lowest_mixture_of_other_formulas": [{"formula": "Ba2FeAmO6", "space_group": "Fm-3m", "share_of_atoms": 0.5, "formation_energy_eV_per_atom": -2.751, "structure_is_by_analogy": true}, {"formula": "Na2AmO4", "space_group": "Pbam", "share_of_atoms": 0.35, "formation_energy_eV_per_atom": -2.212, "structure_is_by_analogy": true}, {"formula": "Fe2O3", "space_group": "R-3c", "share_of_atoms": 0.125, "formation_energy_eV_per_atom": -1.703, "structure_is_from": "the Materials Project"}, {"formula": "O2", "share_of_atoms": 0.025}], "energy_above_that_mixture_meV_per_atom": 64}, "structure": {"cell": {"a": 8.146}, "sites": [["Na", "4a", 0, 0, 0], ["Ba", "4b", 0.5, 0.5, 0.5], ["Fe", "4c", 0.25, 0.25, 0.25], ["Am", "4d", 0.75, 0.75, 0.75], ["O", "24g", 0.0049, 0.25, 0.25]], "relaxed_in": "r²SCAN+U (U = 2.5 eV on Fe)", "before_relaxation": {"source": "a guess, made by putting other elements into another crystal's structure, with its cell estimated from like compounds, by learned potentials and a fit to DFT's volumes", "space_group": "F-43m", "cell": {"a": 8.284}, "sites": [["Na", "4a", 0, 0, 0], ["Ba", "4b", 0.5, 0.5, 0.5], ["Fe", "4c", 0.25, 0.25, 0.25], ["Am", "4d", 0.75, 0.75, 0.75], ["O", "24g", 0.0251, 0.25, 0.25]]}}, "notes_on_the_results": {"notes": ["Through its 12 O, Na shares faces with 6 Ba, 4 Fe and 4 Am, and corners with 12 Na. Through its 12 O, Ba shares faces with 6 Na, 4 Fe and 4 Am, and corners with 12 Ba. Through its 6 O, Fe shares faces with 4 Na and 4 Ba, and corners with 6 Am. Through its 6 O, Am shares faces with 4 Na and 4 Ba, and corners with 6 Fe.", "The formation energy is relative to bcc Na, bcc Ba, Fe's fitted energy, distorted double hcp Am (antiferromagnetic in r²SCAN, unlike the real metal) and O₂'s fitted energy.", "The relaxed crystal is itself among the listed phases, one built by analogy with a form of NaBaEuFeO₆.", "A distortion to a lower symmetry strains the crystal by up to 0.4% and shifts atoms by up to 0.07 Å, which is averaged out in the structure that is given. Before that averaging, Am has 6 O (4 at 2.04 and 2 at 2.15 Å); Fe has 6 O (2 at 1.94 and 4 at 2.02 Å).", "Occupations of the d shells' natural orbitals, out of 1 for each spin, with U = 2.5 eV on Fe: Fe, majority 1.00, 0.99 × 2, 0.96, 0.95 and minority 0.29, 0.26, 0.12 × 2, 0.09.", "The electrons with a U may settle in several states, and this is the lowest that a search found in this cell.", "The band gap is indirect, from a point near k = (0.4, 0.4, 0) to X. Both edges of the gap belong to the majority spin. The least direct gap within one spin lies at W. r²SCAN puts the filled 5f levels of americium too high and the empty ones too low, so the real gap may be much wider than r²SCAN's, as it was by 1.5 to 2 eV in our tests of three dioxides. Here k is in the reciprocal axes of the conventional cell.", "Spin–orbit coupling changes the gap by at most a third, and on average narrows the direct gaps by under a third of the least one, so the bands are taken not to be inverted by it."]}, "run_times": {"relaxation_and_ground_state": ["r²SCAN+U single point, 36 runs (spin-polarised): from 20 s (10 atoms, 75 k-points, light settings) to 95 s (20 atoms, 108 k-points, light settings) on 4 vCPUs (Intel Xeon), summing to 29 min.", "r²SCAN+U single point, 21 runs (spin-polarised): from 15 s (10 atoms, 6×6×6 k-mesh, light settings) to 5.0 min (40 atoms, 128 k-points) on 16 vCPUs, summing to 20 min.", "r²SCAN+U search for the lowest filling of the orbitals, 3 runs (10 atoms, 16 k-points, spin-polarised, light settings): 12 s to 1.9 min each on 4 vCPUs (Intel Xeon), summing to 3.1 min.", "r²SCAN+U relaxation, 5 runs (spin-polarised): from 73 s (10 atoms, 7×7×7 k-mesh, 7 steps) to 5.3 min (40 atoms, 32 k-points, 8 steps) on 16 vCPUs (Intel Xeon), summing to 15 min.", "r²SCAN+U relaxation (10 atoms, 5×5×5 k-mesh, spin-polarised, 10 steps): 4.1 min on 4 vCPUs (Intel Xeon).", "r²SCAN+U single point with band energies (10 atoms, 7×7×7 k-mesh, bands at 93 k-points, spin-polarised): 44 s on 16 vCPUs (Intel Xeon).", "r²SCAN+U single point with band energies, 2 runs (10 atoms, spin-polarised): 56 s (5×5×5 k-mesh, bands at 17 k-points) and 61 s (7×7×7 k-mesh, bands at 20 k-points) on 4 vCPUs (Intel Xeon).", "r²SCAN+U+SOC single point with band energies, 2 runs (10 atoms, 5×5×5 k-mesh): 88 s (bands at 17 k-points) and 3.5 min (with a search for the band edges over many further k-points) on 16 vCPUs (Intel Xeon).", "Together these used 13 vCPU-hours."]}}